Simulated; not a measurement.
{"material": "amorphous Si₆₂Al₂₆Li₁₂ oxide", "nominal_atomic_percent": {"Al": 9.67, "Li": 4.46, "O": 62.83, "Si": 23.05}, "how_its_cells_were_made": "The learned potential PET-MAD-S 1.6 cooled 6 melts of about 100 atoms (starting temperature 4200 to 4500 K) at 120 K/ps, with its pressure corrected to DFT's, to 45% of their starting temperature, and then to 300 K in a few ps. VASP, in r²SCAN+rVV10 without spin, then relaxed each glass's atoms and volume at 0 K. Springs kept the hot anions from pairing. So fast a quench leaves more disorder than a real glass has, and the composition may really crystallise or unmix.", "cell": "Number 6 of 6. One cell's values scatter about the glass's.", "atoms_in_the_cell": {"Al": 10, "Li": 4, "O": 63, "Si": 23}, "structure": {"method": "A learned potential's quench, last relaxed in r²SCAN+rVV10 by our DFT code.", "cubic_cell_side_angstrom": 10.986, "positions_angstrom": {"Al": [[6.18, 9.91, 8.76], [1.47, 10.95, 0.56], [5.44, 7.88, 6.88], [0.88, 2.87, 1.56], [0.98, 8.45, 0.2], [4.13, 2.21, 1.32], [8.06, 0.81, 8.59], [8.85, 0.23, 4.86], [6.51, 5.28, 6.24], [2.72, 4.86, 1.64]], "Li": [[2.76, 7.95, 2.1], [4.01, 10.28, 0.29], [9.71, 1.31, 1.88], [6.57, 1.58, 6.71]], "O": [[9.57, 10.16, 6.04], [2.96, 9.07, 3.93], [3.47, 2.69, 5.01], [0.64, 3.46, 10.34], [7.61, 2.45, 8.1], [3.88, 0.66, 8.04], [7.91, 3.8, 3.55], [6.75, 6.11, 2.75], [3.07, 6.27, 0.7], [7.02, 10.88, 7.54], [9.72, 7.37, 6.61], [2.63, 3.17, 1.1], [2.46, 5.13, 9.36], [1.62, 4.53, 5.41], [6.61, 4.33, 9.68], [6.0, 6.97, 0.28], [0.29, 7.49, 1.49], [1.24, 0.42, 8.4], [3.69, 1.34, 2.8], [5.18, 3.63, 0.96], [1.64, 7.56, 9.89], [7.76, 6.14, 5.35], [7.31, 2.29, 0.15], [7.92, 1.66, 5.27], [9.46, 5.79, 2.62], [1.45, 0.24, 4.52], [6.37, 3.64, 5.77], [10.04, 4.79, 5.9], [5.26, 6.2, 6.85], [4.19, 7.01, 9.39], [5.25, 8.35, 5.19], [7.4, 0.18, 1.64], [10.19, 5.58, 0.09], [7.96, 10.11, 3.92], [7.11, 0.05, 9.97], [5.08, 0.92, 0.53], [4.89, 9.48, 7.46], [0.65, 8.74, 5.35], [4.62, 0.47, 5.46], [10.07, 3.13, 1.2], [1.25, 2.75, 3.5], [5.2, 9.33, 10.22], [9.2, 3.77, 9.54], [6.47, 8.03, 8.59], [7.73, 4.61, 1.02], [0.65, 1.12, 1.46], [9.69, 0.45, 8.92], [7.12, 8.58, 1.94], [0.25, 2.34, 5.81], [0.6, 4.06, 7.81], [4.7, 7.71, 2.59], [2.72, 0.63, 10.51], [8.02, 5.13, 7.56], [0.3, 9.99, 10.46], [5.86, 2.12, 3.77], [0.93, 4.9, 1.89], [3.22, 4.71, 3.29], [10.07, 1.05, 3.81], [2.2, 9.43, 1.06], [10.91, 9.17, 7.98], [5.4, 10.09, 3.16], [2.61, 2.66, 8.8], [2.66, 9.94, 6.39]], "Si": [[2.6, 1.07, 8.96], [2.82, 6.51, 10.09], [6.14, 7.31, 1.87], [2.46, 3.74, 4.29], [4.39, 1.58, 4.22], [0.37, 3.91, 6.24], [4.61, 8.83, 3.83], [7.85, 3.91, 8.7], [10.12, 3.98, 10.81], [7.09, 2.84, 4.56], [6.6, 3.76, 0.24], [0.49, 1.53, 4.4], [9.0, 5.95, 6.33], [4.03, 10.67, 6.76], [5.5, 7.76, 9.93], [1.88, 9.73, 5.0], [10.4, 8.87, 6.46], [10.97, 10.5, 8.89], [1.58, 3.85, 9.07], [6.66, 0.82, 0.34], [8.0, 5.08, 2.55], [10.71, 5.99, 1.58], [6.98, 10.01, 2.71]]}}, "density": {"method": "The volume that VASP's r²SCAN+rVV10 gave after the learned potential's quench.", "known_error": "It was 4% from the measured density (root mean square) in 45 oxide glasses and dense films.", "g_per_cm3": 2.44}, "thermal_conductivity": {"method": "Calculated by the harmonic theory of Allen and Feldman, in r²SCAN+rVV10 without spin, by our plane-wave PAW DFT code. That relaxed the cell's atoms again at its volume, to 0.003 eV/Å, and found its force constants by perturbation theory, at 500 eV and Γ. They were interpolated to 4×4×4 wavevectors, with the long-ranged forces of the Born charges. A mode's diffusivity sums its couplings to the others by the heat flux, and we gave that sum's delta function a Gaussian's standard deviation of 1.5 meV, which is four spacings of the lower half of the modes. The modes have Bose–Einstein statistics, and the structure is frozen at every temperature. Anharmonicity, the long free paths of sound waves, any electrons' heat and a film's interfaces are left out.", "known_error": "It usually reads low, and it failed its check on films. For about 55 bulk oxide glasses at room temperature, it gave a median 0.8 of the measured value, and 0.65 to 1.1 for eight in ten. About a quarter of those were measured as diffusivities, which we multiplied by our own heat capacities. For 19 oxide and nitride films the median was 0.8 too, but that range was 0.5 to 1.6, and it predicted the changes between one laboratory's films no better than assuming none. In–Zn and In–Ga–Zn oxides read 0.45 to 0.75, and no oxide of Hf or Zr could be checked. Other temperatures are nearly unchecked, and the cold values can be much lower still, as Si₃N₄'s was at 100 K.", "at_300_k_w_per_m_k": 0.98, "along_x_y_and_z_at_300_k_w_per_m_k": [0.923, 1.09, 0.927], "by_temperature_w_per_m_k": {"100 K": 0.457, "150 K": 0.658, "200 K": 0.801, "250 K": 0.904, "300 K": 0.98, "400 K": 1.08, "500 K": 1.15, "600 K": 1.19}}, "dielectric_response": {"method": "Perturbation theory in r²SCAN+rVV10 by our DFT code, on a shifted 2×2×2 mesh, with the ions' part from the harmonic modes at Γ. One soft mode can dominate that part in a cell.", "known_error": "These weren't themselves checked against measurements. In 356 oxide cells both constants were a median 2% above those of a method in VASP, whose static constant erred by about 25% against measured oxides. That one was 1.6 to 1.8 times too high for five of nine films with much La or Zr, and only 0.4 to 0.6 of the four highest measured constants, those of Nb₂O₅, SrTa₂O₆, LaLuO₃ and a bismuth borate.", "electronic_dielectric_constant": 2.33, "static_dielectric_constant": 4.84, "mean_born_charges_e": {"Al": 2.62, "Li": 1.06, "O": -1.65, "Si": 3.19}}, "run_times": ["r²SCAN+rVV10 relaxation, perturbation theory with a field and Allen–Feldman sums in our DFT code (100 atoms): 378 s on 16 vCPUs (AMD EPYC)."]}